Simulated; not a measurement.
{"formula": "La2FeGe3", "space_group": "Fmmm", "property": "orbital make-up of the electronic states", "method": {"name": "r²SCAN, with Löwdin's projections of the states", "program": "our DFT code", "known_error": "In our tests on 61 crystals, our DFT code and VASP agreed within 0.05 eV on a centre and 1 point on a share nine times in ten, but another choice of orbitals often changes a share by 10 to 60% of itself, and typically moves a centre by 0.1 eV, or by 0.3 for an early metal's d and 0.7 for a metal's p."}, "notes": ["Our DFT code projects the states on free atoms' orbitals, made orthogonal by Löwdin's method, and our own script averages over energy, so counts and shares are approximate.", "A shell's centre is the mean energy of the middle 80% of its filled states, over all its element's atoms, and its marks are the means around their 10% and 90% points. Its count includes its share of the bonds, so a formally empty shell has one too.", "Energies are from the Fermi level, and states are counted down to −12 eV, or −17 for La 5d, Ge 4s and Ge 4p. A shell may have gaps between its marks, so its centre is a mean and needn't be a level. Weight in a distant band can pull a mark far out, and the centre too.", "Densities of states are of both spins, and are converged to about 5%, except beside narrow peaks and in dips. Those at the Fermi level are averaged over about 0.1 eV, so beside a steep edge they take in its tail.", "The rest of the states lies in shells that aren't named, such as most elements' outer s, or in no orbital, as between the atoms. Most metals' empty p shells aren't projected on, so their neighbours' counts and shares take in part of that weight.", "The d shell of La is wide enough to take in part of the neighbours' states, so its weight in the filled states and at the Fermi level can be too high.", "The f shell of La is empty in the free atom, so its count is mixed in from other states, and its weight in the filled states and at the Fermi level depends much on the projection.", "The remaining notes are on the crystal's structure and ground state.", "r²SCAN puts the magnetic metals Cr, Fe and Co too low in energy beside many of their compounds, so one that has been made can seem unstable, most of all where that element is among its competing phases.", "r²SCAN can give a metal moments that are too large, or that the real one lacks, and can choose the wrong order."], "values": {"filled_shells": {"La 5d": {"electrons_per_atom": 2.1, "centre_eV": -2.26, "lower_mark_eV": -7.6, "upper_mark_eV": -0.4}, "La 4f": {"electrons_per_atom": 0.2, "centre_eV": -1.54, "lower_mark_eV": -5.0, "upper_mark_eV": -0.2}, "Fe 3d": {"electrons_per_atom": 6.7, "centre_eV": -2.47, "lower_mark_eV": -3.7, "upper_mark_eV": -0.6}, "Ge 4s": {"electrons_per_atom": 1.3, "centre_eV": -8.73, "lower_mark_eV": -10.6, "upper_mark_eV": -4.8}, "Ge 4p": {"electrons_per_atom": 2.9, "centre_eV": -2.74, "lower_mark_eV": -6.3, "upper_mark_eV": -0.9}}, "states_at_the_fermi_level_per_eV_per_atom": 0.24, "mean_states_per_eV_per_atom_in_ranges_from_the_fermi_level": {"−1.5 to 0 eV": 0.66, "−0.3 to 0 eV": 0.43, "0 to 0.3 eV": 0.21, "0 to 1.5 eV": 0.63}, "shares_at_the_fermi_level_percent": {"Fe 3d": 32, "La 5d": 30, "Ge 4p": 24, "La 4f": 6, "Ge 4s": 2, "the rest": 7}, "states_at_the_fermi_level_per_eV_per_atom_of_its_element": {"La 5d": 0.22, "La 4f": 0.046, "Fe 3d": 0.46, "Ge 4s": 0.008, "Ge 4p": 0.11}}, "structure": {"cell": {"a": 8.539, "b": 8.775, "c": 14.707}, "sites": [["La", "8f", 0.25, 0.25, 0.25], ["La", "8h", 0, 0.2442, 0], ["Fe", "8i", 0, 0, 0.335], ["Ge", "8i", 0, 0, 0.1732], ["Ge", "16n", 0.2393, 0, 0.4139]], "relaxed_in": "r²SCAN", "starting_structure": "a calculated one from the Alexandria database"}, "ground_state": {"method": "r²SCAN", "program": "our DFT code", "energy_above_hull_meV_per_atom": 31, "magnetic_order": "antiferromagnetic"}, "notes_on_the_results": {"notes": ["Within 1.5 eV of the Fermi level the density of states, per eV and atom and averaged over about 0.1 eV, is highest (1.02) at the upper end of that range. Within 1.5 eV of the Fermi level it is lowest (0.18) at +0.10 eV."]}, "run_times": {"this_property": ["Our DFT code, r²SCAN single point with density of states (24 atoms, 100 k-points, 648-point k-mesh for the density of states, spin-polarised): 3.6 min on 16 vCPUs (AMD EPYC)."]}}